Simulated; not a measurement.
{"formula": "ScMg2ZrAg2Au2", "space_group": "P-4m2", "property": "Bader charges", "method": {"name": "r²SCAN, with Bader's analysis of the density", "program": "our DFT code", "known_error": "In our tests on over 100 crystals, our DFT code's and VASP's mean charges of an element differed by 0.01 e in the median, and by about 0.3 e at most, in perchlorates, where our DFT code's match a calculation with all the electrons."}, "notes": ["A Bader charge is not an oxidation state: in a salt it's usually smaller, and in an alloy it also counts how the atoms share the space.", "Our own script averages the atoms' charges, and gives any maximum of the density on a bond between two like atoms of a non-metal or metalloid to those atoms.", "Electrons between the atoms, as in an electride, count as an atom's unless the density has a maximum there.", "The values leave out spin–orbit coupling."], "values": {"mean_charges_e": {"Sc": 1.61, "Mg": 1.57, "Zr": 1.62, "Ag": -1.17, "Au": -2.02}, "mean_basin_volumes_Å3": {"Sc": 11.4, "Mg": 6.0, "Zr": 14.7, "Ag": 25.0, "Au": 30.6}}, "structure": {"cell": {"a": 4.734, "c": 6.663}, "sites": [["Sc", "1a", 0, 0, 0], ["Mg", "1b", 0.5, 0.5, 0], ["Mg", "1d", 0, 0, 0.5], ["Zr", "1c", 0.5, 0.5, 0.5], ["Ag", "2g", 0, 0.5, 0.2483], ["Au", "2g", 0, 0.5, 0.745]], "relaxed_in": "r²SCAN", "starting_structure": "a calculated one from the Open Quantum Materials Database"}, "ground_state": {"method": "r²SCAN", "program": "our DFT code", "energy_above_hull_meV_per_atom": 3, "magnetic_order": "none"}, "run_times": {"this_property": ["Our DFT code, r²SCAN single point with Bader charges (8 atoms, 576 k-points): 37 s on 4 vCPUs (AMD EPYC)."]}}